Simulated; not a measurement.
{"formula": "PtP2", "space_group": "Pnnm", "property": "refractive index and optical absorption", "method": {"name": "r²SCAN by independent particles, moved to HSE06's gap, without excitons, local fields, phonons or spin–orbit coupling", "program": "dft", "known_error": "In our tests on 54 crystals with direct gaps over 1.2 eV, it missed the refractive index measured below the gap by 3% on average, while Abbe numbers were about a quarter too high, and absorption near the edge was often only half the measured."}, "notes": ["If p, d or f levels of Pt form a band edge, spin–orbit coupling mixes them, which can shrink the spread between polarisations.", "The onsets share the error of HSE06's gap. In our tests on nine compounds of Pd, Pt or Ir without moments, none an oxide, fluoride or chloride, HSE06 missed the measured gap by 0.3 eV on average, either way.", "Coordinates of k are in the reciprocal axes of the conventional cell."], "caution": "The crystal's structure or ground state is in some doubt; see the notes after the results.", "values": {"refractive_index_at_long_wavelengths": 4.09, "electronic_permittivity": 16.8, "refractive_index_at_589_nm": 5.7, "refractive_index_at_589_nm_by_polarisation": {"along a": 5.78, "along b": 5.26, "along c": 6.06}, "birefringence_at_long_wavelengths": 0.189, "birefringence_at_589_nm": 0.8, "abbe_number": null, "onset_of_direct_absorption_at_1_per_μm_eV": 1.69, "onset_above_band_gap_eV": 1.18, "onset_of_direct_absorption_at_10_per_μm_eV": 1.98, "direct_absorption_at_589_nm_per_μm": 19, "efficiency_of_an_ideal_solar_cell_0.5_μm_thick_by_direct_absorption_percent": 4.8}, "structure": {"cell": {"a": 4.542, "b": 5.733, "c": 3.701}, "sites": [["Pt", "2a", 0, 0, 0], ["P", "4g", 0.1938, 0.386, 0]], "relaxed_in": "r²SCAN", "starting_structure": "a calculated one from the Alexandria database"}, "ground_state": {"method": "r²SCAN", "program": "dft", "energy_above_hull_meV_per_atom": 40, "magnetic_order": "none"}, "notes_on_the_results": {"notes": ["Every transition is moved up by 0.34 eV, which makes the least direct gap 1.69 eV, as in HSE06. The band gap in HSE06 is 0.51 eV, and without phonons nothing is absorbed between the two.", "The transition across r²SCAN's least direct gap, at a point near k = (0.39, 0, 0.02), is allowed: its Kane energy 2|p|²/m is 4.28 eV, as a mean over polarisations (13 along a, 0.00 along b and 0.02 along c).", "Some polarisation reaches 1 per μm at 1.69 eV, and at 1.93 eV all of them do, a spread of 0.23 eV. By axis, it is first reached at 1.69 eV along a, 1.71 eV along b and 1.93 eV along c.", "Up to 9 eV, the mean ε₂, smoothed by 0.1 eV, has peaks of 21 at 3.0 eV and 22 at 4.4 eV.", "Light of 589 nm lies above the direct gap, so the index there is the real part of a complex one, which we haven't tested and which can change fast with the wavelength. The mean index doesn't rise from 656 nm to 486, where it is 5.13 and 4.99, so it has no Abbe number.", "Sunlight (AM1.5G) offers 66.3 mA/cm² above the band gap of 0.51 eV, of which a film 500 nm thick on a mirror, with no reflection at its front, absorbs 22.7 by direct transitions. With only the radiative loss of a perfect absorber with that gap, a film's efficiency would be 4.8%. With so indirect a gap a real film also absorbs with a phonon's help, as silicon does, and could be far more efficient.", "The remaining notes are on the crystal's structure and ground state.", "The crystal lies 40 meV per atom above another structure of this formula, a measured one (COD 9015002) in space group Pa-3.", "In r²SCAN, a gap as narrow as this crystal's is often half the real one, or less."]}, "run_times": {"this_property": ["HSE06 single point with band energies (6 atoms, 180 k-points, bands at 9 k-points): 18 s on 16 vCPUs (AMD EPYC).", "r²SCAN single point with independent-particle optics (6 atoms, 336 k-points, 168-point k-mesh for the optics, 59 bands, k·p interpolation between the k-points): 24 s on 4 vCPUs (AMD EPYC).", "r²SCAN single point with independent-particle optics (6 atoms, 336 k-points, 1 k-point for the optics, 19 empty bands): 10 s on 4 vCPUs (AMD EPYC).", "Together these used 7.1 vCPU-minutes."]}}